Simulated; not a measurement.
{"formula": "Zr4AuGaC2", "space_group": "P-6m2", "property": "electric field gradients and quadrupole couplings", "method": {"name": "r²SCAN", "program": "dft", "known_error": "These runs use's own PAW data, which differ from the ground state's."}, "notes": ["The gradients are for atoms at rest. Vzz is the tensor's principal value of largest size. A coupling is the size of eQVzz/h, for the isotope's tabulated quadrupole moment Q (Stone, IAEA, INDC(NDS)-0833, 2021). A site's number counts its element's sites in the structure's order.", "Spin–orbit coupling is left out, which can move the gradients at and beside Au. In our tests it moved some heavy elements' by next to nothing, and Bi's in Bi₂Se₃ by over half.", "At Zr1, Zr2, Ga and C, a coarser mesh of k-points may change the gradient by up to a quarter, or by 0.04 × 10²¹ V/m² where it is small."], "structure": {"cell": {"a": 3.333, "c": 14.132}, "sites": [["Zr", "2g", 0, 0, 0.3399], ["Zr", "2h", "1/3", "2/3", 0.1587], ["Au", "1a", 0, 0, 0], ["Ga", "1d", "1/3", "2/3", 0.5], ["C", "2i", "2/3", "1/3", 0.2507]], "relaxed_in": "r²SCAN", "starting_structure": "a calculated one from the Open Quantum Materials Database"}, "values": {"sites": {"Zr1": {"Vzz_1e21_V_per_m2": 2.94, "asymmetry": 0.0, "isotope": "91Zr", "quadrupole_coupling_size_MHz": 12.5, "highest_NQR_line_MHz": 3.75}, "Zr2": {"Vzz_1e21_V_per_m2": 0.63, "asymmetry": 0.0, "isotope": "91Zr", "quadrupole_coupling_size_MHz": 2.7, "highest_NQR_line_MHz": 0.809}, "Au": {"Vzz_1e21_V_per_m2": -27.1, "asymmetry": 0.0, "Vzz_axis": "along c", "isotope": "197Au", "quadrupole_coupling_size_MHz": 358, "highest_NQR_line_MHz": 179}, "Ga": {"Vzz_1e21_V_per_m2": -17.5, "asymmetry": 0.0, "isotope": "69Ga", "quadrupole_coupling_size_MHz": 72.3, "highest_NQR_line_MHz": 36.1}, "C": {"Vzz_1e21_V_per_m2": 0.11, "asymmetry": 0.0}}}, "ground_state": {"method": "r²SCAN", "program": "dft", "energy_above_hull_meV_per_atom": 59, "magnetic_order": "none"}, "notes_on_the_results": {"notes": ["By Löwdin's projections in the DFT code, Au's d orbitals hold 9.60 electrons, and dxy + dx²−y² − (dxz + dyz)/2 − dz² is +0.07, with z along the axis of Vzz. These counts move charge from anions to cations, so they compare only between sites with like neighbours, and to about 0.03 electron. A positive imbalance makes Vzz more positive, but uneven p orbitals, which aren't counted, often outweigh it.", "The gradient at Au is less sure than the known error says. Those of linear gold(I) were 11 to 38% too small, and those of square-planar gold(III) up to 1.9 mm/s off, most of all where the measured one is near zero."]}, "run_times": {"this_property": ["r²SCAN single point with electric field gradients (8 atoms, 3,750 k-points): 88 s on 4 vCPUs (Intel Xeon).", "r²SCAN single point with electric field gradients on a coarser k-mesh as a check (8 atoms, 1,805 k-points): 31 s on 4 vCPUs (Intel Xeon).", "r²SCAN single point (8 atoms, 900 k-points): 20 s on 4 vCPUs (AMD EPYC).", "Together these used 9.3 vCPU-minutes."]}}